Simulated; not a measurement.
{"formula": "Li4HoEr3S8", "space_group": "R-3m", "property": "refractive index and optical absorption", "method": {"name": "r²SCAN by independent particles, moved to HSE06's gap, without excitons, local fields, phonons or spin–orbit coupling", "program": "our DFT code", "known_error": "We have no test with 4f electrons held in the core, and in our tests on 54 other crystals with direct gaps over 1.2 eV, it missed the refractive index measured below the gap by 3% on average."}, "notes": ["The 4f electrons of Ho and Er are held in the core, so every transition from or to them is missing, and the real crystal can absorb light below these onsets.", "The onsets share the error of HSE06's gap. In our tests on six semiconductors with 4f electrons in the core, HSE06's gap was narrower than the measured one, mostly an edge of absorption, by 0.35 eV on average and by up to 0.6.", "The remaining notes are on the crystal's structure and ground state.", "Ho and Er are calculated as trivalent, with their 4f electrons held in the core, so those moments and levels are left out. Their PAW files are pslibrary's, regenerated with an added f projector that was set by agreement with VASP.", "The gap in r²SCAN is usually too narrow, but the 4f levels that are left out, above all Pr's and Tb's, can really lie inside a wide gap, and make the real one narrower still."], "values": {"refractive_index_at_long_wavelengths": 2.32, "electronic_permittivity": 5.4, "refractive_index_at_589_nm": 2.44, "refractive_index_at_589_nm_by_polarisation": {"across c": 2.48, "along c": 2.36}, "birefringence_at_long_wavelengths": 0.095, "birefringence_at_589_nm": 0.118, "abbe_number": 16, "onset_of_direct_absorption_at_1_per_μm_eV": 3.94, "onset_above_band_gap_eV": 1.03, "onset_of_direct_absorption_at_10_per_μm_eV": 4.0, "direct_absorption_at_589_nm_per_μm": 0, "efficiency_of_an_ideal_solar_cell_0.5_μm_thick_by_direct_absorption_percent": 0.1}, "structure": {"cell": {"a": 7.738, "c": 18.474}, "sites": [["Li", "3a", 0, 0, 0], ["Li", "9e", 0.5, 0, 0], ["Ho", "3b", 0, 0, 0.5], ["Er", "9d", 0.5, 0, 0.5], ["S", "6c", 0, 0, 0.2492], ["S", "18h", 0.1662, 0.8338, 0.084]], "relaxed_in": "r²SCAN", "starting_structure": "a calculated one from the Alexandria database"}, "ground_state": {"method": "r²SCAN", "program": "our DFT code", "energy_above_hull_meV_per_atom": 0, "magnetic_order_without_4f_moments": "none"}, "notes_on_the_results": {"notes": ["Every transition is moved up by 0.52 eV, which makes the least direct gap 2.92 eV, as in HSE06. That is also its band gap, to within 0.02 eV. The calculated cell is nearly 4 copies of a smaller one, whose bands it folds together, so the least direct gap here may be an indirect gap of that smaller cell.", "The transition across r²SCAN's least direct gap, at Γ in this cell's folded zone, is forbidden or nearly so: its Kane energy 2|p|²/m is under 0.01 eV. The first transition at that point whose mean Kane energy is 1 eV or more lies 1.06 eV higher.", "Direct absorption that is under 1 per μm, but can still matter in a thick piece, begins at the least direct gap of 2.92 eV.", "The polarisations' onsets lie close together: their spread, from where one reaches 1 per μm to where all do, is 0.02 eV.", "Up to 10 eV, the mean ε₂, smoothed by 0.1 eV, has peaks of 9.8 at 4.7 eV and 9.8 at 7.1 eV.", "Sunlight (AM1.5G) offers 2.4 mA/cm² above the band gap of 2.91 eV, of which a film 500 nm thick on a mirror, with no reflection at its front, absorbs 0.0. With only the radiative loss of a perfect absorber with that gap, a film's efficiency would be 0.1%."]}, "run_times": {"this_property": ["Our DFT code, HSE06 single point with band energies (16 atoms, 3×3×3 k-mesh, bands at 3 k-points): 81 s on 16 vCPUs (Intel Xeon).", "Our DFT code, r²SCAN single point with independent-particle optics (16 atoms, 4×4×4 k-mesh, 134 bands, k·p interpolation between the k-points): 83 s on 4 vCPUs (Intel Xeon).", "Our DFT code, r²SCAN single point with independent-particle optics (16 atoms, 4×4×4 k-mesh, 1 k-point for the optics, 46 empty bands): 16 s on 4 vCPUs (Intel Xeon).", "Together these used 28 vCPU-minutes."]}}